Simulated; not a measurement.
{"formula": "Fe3NiAl4", "space_group": "P4/mmm", "property": "magnetocrystalline anisotropy and orbital moments", "method": {"name": "r²SCAN with spin–orbit coupling, in the projected form, by second variation, summed by tetrahedra", "program": "dft", "known_error": "On 20 ferromagnetic metals in our tests, given their measured structures and orders, it had the measured easy direction for 16 and the anisotropy constant within a factor of two for 10, but another order can reverse its sign. r²SCAN has no unique form for spins that can tilt. On 60 random magnets with small cells, in the DFT code but with smearing, older PAW data and coarser k-meshes, the spin–orbit part in its multicollinear form, which we trust less, differed from the projected form's by a median of 21%, and had the other sign for 6. In the projected form, second variation came within 10% of self-consistent runs for 56 of the 58 of those that had both."}, "notes": ["These values belong to the calculated collinear order, which may well not be the real one, and another order would have others.", "In the calculated order, spins are parallel out to 2.67 Å, and opposed in all of the Fe1–Fe2 pairs at 3.65 Å and in none of the Fe1–Fe1 pairs at 3.77 Å. An element's sites are numbered as they come in the structure. The real crystal's pattern can be another.", "The anisotropy is for 0 K, and includes the dipolar energy. We haven't tested the orbital moments against measurements.", "The remaining notes are on the crystal's structure and ground state.", "r²SCAN puts the magnetic metals Cr, Fe and Co too low in energy beside many of their compounds, so one that has been made can seem unstable, most of all where that element is among its competing phases.", "r²SCAN can give a metal moments that are too large, or that the real one lacks, and can choose the wrong order."], "caution": "The crystal's structure or ground state is in some doubt; see the notes after the results.", "structure": {"cell": {"a": 2.669, "c": 14.122}, "sites": [["Fe", "1a", 0, 0, 0], ["Fe", "2g", 0, 0, 0.2581], ["Ni", "1b", 0, 0, 0.5], ["Al", "2h", 0.5, 0.5, 0.1291], ["Al", "2h", 0.5, 0.5, 0.387]], "relaxed_in": "r²SCAN", "starting_structure": "a calculated one from the Alexandria database"}, "values": {"anisotropy_constant_MJ_per_m3": -0.58, "anisotropy_energy_meV_per_magnetic_atom": -0.12, "easy_plane_at_right_angles_to": "c", "direction_is_clear_of_the_k_point_error": true, "field_that_turns_it_out_of_the_plane_T": 5.4, "spin_magnetisation_T": 0.27, "orbital_moments_μB": {"spins along c": {"Fe1": 0.051, "Fe2": 0.053, "Ni": 0.003}, "spins along a": {"Fe1": 0.06, "Fe2": 0.06, "Ni": 0.002}}}, "ground_state": {"method": "r²SCAN", "program": "dft", "energy_above_hull_meV_per_atom": 28, "magnetic_order": "ferrimagnetic"}, "notes_on_the_results": {"notes": ["Spin–orbit coupling is added to the collinear state by second variation. In r²SCAN the spin moments within atomic spheres are Fe1 −2.49, Fe2 2.51, Al2 −0.04 μB.", "The spins lie in the plane at right angles to c. Along c they cost 0.121 meV per magnetic atom more, so K = −0.58 MJ/m³, to within about 0.02 from the k-points and how they are summed.", "In meV per magnetic atom, the energy along a less that along c is made of −0.017 from spin–orbit coupling in second variation with smearing, −0.001 from removing the smearing and −0.103 from the dipolar fields between the atoms (without a sample's shape). Half the change in each element's spin–orbit energy is Fe −0.017, Ni +0.007, Al −0.008. That splits what two elements cause together equally between them, and would add up to the first part if second order were exact.", "Orbital moments are means over a site's atoms, projected on orthogonalised (Löwdin) atomic orbitals, in second variation, and positive where parallel to the atom's spin.", "As a magnet it has no easy axis, and so no magnetic hardness.", "The dipolar part is summed over the spin density of the run without spin–orbit coupling. It leaves out each atom's field on itself, taking an atom to be all the points that lie nearest to it.", "In its projected form, r²SCAN sees the spin density only along the direction that is being tested, so a tilt of the spins away from that direction has no exchange field.", "The finest k-mesh has 3,200 points. The directions' energies are summed on it by tetrahedra, which have no smearing but converge more slowly with the k-mesh. The density, the spin and orbital moments and the elements' shares have a Gaussian smearing of 0.1 eV. The PAW data and the cutoff, of 561 eV, are the defaults of the DFT code.", "The remaining notes are on the crystal's structure and ground state.", "The crystal's relaxation moved far from the starting structure.", "Against the structure on which the magnetic orders were first compared, the lowest one's relaxation strains the crystal by up to 8.6%."]}, "run_times": {"this_property": ["r²SCAN single point (8 atoms, 400 k-points, spin-polarised): 14 s on 4 vCPUs (Intel Xeon).", "NumPy and SciPy, dipolar sum over the spin density: 3 s on 4 vCPUs (Intel Xeon).", "r²SCAN single point with force-theorem magnetic anisotropy, continued from the converged state (8 atoms, 400 k-points, 3,200-point k-mesh for the non-self-consistent bands, spin-polarised): 99 s on 4 vCPUs (Intel Xeon).", "Together these used 7.7 vCPU-minutes."]}}